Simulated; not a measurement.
{"formula": "V7S8", "space_group": "P3_121", "property": "refractive index and optical absorption", "method": {"name": "r²SCAN by independent particles, moved to HSE06's gap, without excitons, local fields, phonons or spin–orbit coupling", "program": "dft", "known_error": "Our tests don't cover a spectrum that fails its checks."}, "notes": ["HSE06 can open a false gap in a magnetic chalcogenide, pnictide or intermetallic compound of V, Cr, Fe, Co or Ni that is really a metal, or make a real gap far too wide: in one of our tests three times the measured one.", "The remaining notes are on the crystal's structure and ground state.", "A non-collinear magnetic order, of which none was calculated, may be lower.", "r²SCAN can choose the wrong magnetic order, or give one to a crystal that really has none."], "caution": "Some of these results are doubtful; see the notes after them.", "values": {"refractive_index_at_589_nm": null, "onset_of_direct_absorption_at_1_per_μm_eV": null}, "structure": {"cell": {"a": 6.981, "c": 17.282}, "sites": [["V", "3a", 0.0212, 0, "1/3"], ["V", "3a", 0.4771, 0, "1/3"], ["V", "3b", 0.0065, 0, "5/6"], ["V", "6c", 0.0034, 0.5045, 0.836], ["V", "6c", 0.0052, 0.5137, 0.3283], ["S", "6c", 0.1665, 0.3343, 0.2518], ["S", "6c", 0.1686, 0.3359, 0.9198], ["S", "6c", 0.1659, 0.8323, 0.2452], ["S", "6c", 0.3324, 0.6627, 0.7487]], "relaxed_in": "r²SCAN", "starting_structure": "a calculated one from the Alexandria database"}, "ground_state": {"method": "r²SCAN", "program": "dft", "energy_above_hull_meV_per_atom": 9, "magnetic_order": "ferrimagnetic", "kind_of_order_is_decided_in_this_method": false}, "notes_on_the_results": {"notes": ["The unshifted direct gap is under 0.15 eV. The dipoles grow as one over that gap, and a shift doesn't shrink them, so the absorption near the edge can be far too high. So none of the figures in these notes is given as a value.", "Optical spectrum by independent particles, in the DFT code with r²SCAN, without excitons, local fields, phonons or spin–orbit coupling. Every transition is moved up by 0.87 eV, which makes the least direct gap 1.00 eV, as in HSE06. The band gap in HSE06 is 0.77 eV, and without phonons nothing is absorbed between the two.", "The transition across r²SCAN's least direct gap, at Γ, is forbidden or nearly so: its Kane energy 2|p|²/m is under 0.01 eV. The first one at that point whose mean Kane energy is 1 eV or more lies 2.16 eV higher.", "Averaged over polarisations, absorption reaches 1 per μm (10⁴ cm⁻¹) at 1.06 eV, which is 0.30 eV above the band gap of 0.77 eV, and 10 per μm at 1.26 eV. At 589 nm (2.10 eV) it is 22 per μm.", "Some polarisation reaches 1 per μm at 1.01 eV, and at 1.14 eV all of them do, a spread of 0.12 eV. By axis, it is first reached at 1.10 eV across c and 1.02 eV along c.", "Up to 8 eV, the mean ε₂, smoothed by 0.1 eV, has peaks of 12 at 1.5 eV, 10 at 2.5 eV and 8.6 at 6.9 eV.", "With the ions held, the mean permittivity is 13.33 in the static limit, for a long-wave index of 3.65 and a birefringence of 0.850. At 589 nm the mean refractive index is 3.69 (3.70 across c and 3.71 along c), with a birefringence of 0.253. That photon's energy lies above the direct gap, so the index there is the real part of a complex one, and can change fast with the wavelength. The mean index doesn't rise from 656 nm to 486, where it is 3.47 and 3.34, so it has no Abbe number.", "Sunlight (AM1.5G) offers 56.6 mA/cm² above the band gap of 0.77 eV, of which a film 500 nm thick on a mirror, with no reflection at its front, absorbs 46.2 by direct transitions. With only the radiative loss of a perfect absorber with that gap, the film's efficiency would be 20.4%.", "The shift exceeds the gap that it corrects, so the strength of the absorption near the edge is uncertain. In a magnet one shift for all transitions is crude, and those within an ion's own shell, which colour many such crystals, are missing. Its magnetic order, with its orbitals, has less symmetry than the given structure, and so adds to any difference between polarisations. Domains, or warmth, would average that part out.", "The order of its spins splits polarisations that the given structure makes alike, so the spread of the onsets is unsure, and the birefringence may owe something to that order.", "The remaining notes are on the crystal's structure and ground state.", "The magnetic order is undecided, since the lowest states are too close to rank with confidence.", "In its magnetic order, a distortion strains the crystal by up to 0.4% and shifts atoms by up to 0.09 Å, which is averaged out in the structure that is given.", "Calculated moments can open a gap as narrow as this crystal's in one that is really a metal, as r²SCAN's do in TaSe₂, though a real gap may also be wider."]}, "run_times": {"this_property": ["HSE06 single point with band energies, 2 runs (45 atoms, 12 k-points, bands at 6 k-points, spin-polarised): 4.8 to 5.2 min each on 32 vCPUs (Intel Xeon).", "PBEsol+U single point, 2 runs (45 atoms, 6 k-points, spin-polarised): 32 to 70 s each on 4 vCPUs (Intel Xeon).", "PBEsol+U search for the lowest filling of the orbitals (45 atoms, 6 k-points, spin-polarised, light settings): 2.6 min on 16 vCPUs (Intel Xeon).", "r²SCAN single point with independent-particle optics (45 atoms, 140 k-points, 463 bands, k·p interpolation between the k-points, spin-polarised): 18 min on 32 vCPUs (Intel Xeon).", "r²SCAN single point with independent-particle optics (45 atoms, 140 k-points, 1 k-point for the optics, 158 empty bands, spin-polarised): 79 min on 16 vCPUs (Intel Xeon).", "Together these used 37 vCPU-hours."]}}